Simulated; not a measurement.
{"formula": "Ba4US6", "space_group": "R-3c", "property": "magnetic ground state among collinear orders", "method": {"name": "r²SCAN+rVV10", "program": "dft", "known_error": "On compounds of Ce, Yb and the actinides in our tests, it told rightly whether a magnet has a net moment or is an antiferromagnet in 29 of 41, and gave moments to 30 of 43 that have no magnetic order. Its competing phases and elements may have used any of our builds. Put on one zero, their energies agreed within 0.13 meV per atom in nine of ten, but about one magnetic run in fifty ended in another state."}, "notes": ["The moments are spins alone, and a site's is that within a sphere whose radius is about 0.4 of its atom's shortest bond.", "The values with spin–orbit coupling rest on a further run, with no atom moved and the spins started along c. All the others leave it out. A small change in an actinide's spin doesn't show that the coupling matters little.", "A partly filled 5f shell has several states in r²SCAN, and a calculation can end in one that is up to 0.1 eV per atom above the lowest, with another gap and another ranking of the magnetic orders.", "The moments on uranium are the spins alone, without the orbital moment, which opposes the spin and is usually as large or larger. The real moments on uranium, and their order, may be quite different, or they may vanish.", "r²SCAN puts the filled 5f levels of uranium too high and the empty ones too low, so the real gap may be much wider than r²SCAN's.", "With spin–orbit coupling a gap in r²SCAN+rVV10 is usually too narrow, so it needn't be nearer the real one than the gap without."], "caution": "Some of these results are doubtful; see the notes after them.", "values": {"magnetic_order": "antiferromagnetic", "kind_of_order_is_decided_in_this_method": false, "net_moment_μB_per_formula_unit": 0.0, "site_moments_μB": {"U": [1.9, -1.9]}, "with_spin_orbit": {"sizes_of_spin_moments_μB": {"U": 1.78}}, "without_it_on_the_same_k_points": {"sizes_of_spin_moments_μB": {"U": 1.9}}, "list_of_orders": [{"order": "the ground state's order (spins opposed in all of the U–U pairs at 7.49 Å)", "energy_meV_per_magnetic_atom": -0.5}, {"order": "spins opposed in 1/3 of the U–U pairs at 7.49 Å", "energy_meV_per_magnetic_atom": -0.4}, {"order": "spins opposed in half of the U–U pairs at 7.49 Å", "energy_meV_per_magnetic_atom": -0.1}, {"order": "parallel spins", "energy_meV_per_magnetic_atom": 0}]}, "structure": {"cell": {"a": 12.207, "c": 15.185}, "sites": [["Ba", "6a", 0, 0, 0.25], ["Ba", "18e", 0.3715, 0, 0.25], ["U", "6b", 0, 0, 0], ["S", "36f", 0.027, 0.1923, 0.3955]], "relaxed_in": "r²SCAN+rVV10", "starting_structure": "a guess, made by putting other elements into another crystal's structure, and relaxing or resizing it with learned potentials"}, "ground_state": {"method": "r²SCAN+rVV10", "program": "dft", "energy_above_hull_meV_per_atom": 0}, "notes_on_the_results": {"notes": ["By their coarse meshes of k-points, the list's energies can be several meV off.", "The magnetic order is undecided, since the lowest states are too close to rank with confidence. One of them has a net moment of 2.0 μB per formula unit, and the values are for another. Spins are opposed in all of the U–U pairs at 7.49 Å and in all at 7.59 Å. The spins form alternating (101) layers, 4.3 Å apart. With its spins parallel, the net moment is 2.00 μB per formula unit, which counts the spin outside the spheres too. The spins lie 7.5 Å or more apart and hardly couple, so they would be paramagnetic at all but the lowest temperatures.", "This is the lowest state found from six collinear starts. The list's distances and energies, per U, are from rougher runs with fewer k-points, on the structure relaxed from parallel spins. With the full k-points, and relaxed only where that promised a gain, this state lies 0.5 meV per U below parallel spins. Relaxing this order promised next to no gain, so its structure is the one to which the parallel start relaxed. The gap depends on the order: in r²SCAN+rVV10 and on the same k-points, another state, with a net moment of 2.0 μB per formula unit, has a gap that is 0.11 eV narrower. The list leaves out further states, from +0.5 up."]}}